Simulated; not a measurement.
{"formula": "Li5ReO5", "space_group": "C2/m", "property": "band gap", "method": {"name": "HSE06, without phonons or spin–orbit coupling", "program": "dft", "known_error": "In our one test on a magnet of a 4d or 5d metal HSE06's gap was about 2 eV wider than the measured one, and in 44 magnetic insulators of 3d metals it missed by 0.7 eV on average."}, "notes": ["Whether the gap is direct is judged in the zone of the magnetic cell, which is twice as large as the crystal's primitive cell and folds its bands.", "HSE06 with spin–orbit coupling isn't set up here for magnets.", "Spin–orbit coupling, which is left out, may change this gap.", "An atomic sphere holds only a third to three quarters of a 4d or 5d ion's spin.", "The remaining notes are on the crystal's structure and ground state.", "The ground state's two gaps alone don't show whether spin–orbit coupling has inverted the bands.", "The magnetic orders were compared without spin–orbit coupling, which is strong on Re, and can change which is lowest.", "r²SCAN can choose the wrong magnetic order, or give one to a crystal that really has none."], "caution": "Some of these results are doubtful; see the notes after them.", "structure": {"cell": {"a": 9.588, "b": 3.944, "c": 5.729, "beta": 108.44}, "sites": [["Li", "2a", 0, 0, 0], ["Li", "4i", 0.2911, 0, 0.1578], ["Li", "4i", 0.3113, 0, 0.6377], ["Re", "2c", 0, 0, 0.5], ["O", "2d", 0, 0.5, 0.5], ["O", "4i", 0.1465, 0, 0.3268], ["O", "4i", 0.155, 0, 0.8182]], "relaxed_in": "r²SCAN", "starting_structure": "a calculated one from the Open Quantum Materials Database"}, "values": {"band_gap_eV": 1.42, "gap_type": "indirect, but nearly direct", "least_direct_gap_eV": 1.44, "band_gap_with_spin_orbit_eV": null, "sizes_of_the_largest_moments_within_atomic_spheres_μB": {"Re": 0.89}}, "ground_state": {"method": "r²SCAN", "program": "dft", "energy_above_hull_meV_per_atom": 41, "band_gap_eV": 0.18, "band_gap_with_spin_orbit_eV": 0.28, "magnetic_order": "antiferromagnetic"}, "notes_on_the_results": {"notes": ["HSE06 can hold up moments and open a false gap in a compound of a 4d or 5d metal that is really a metal, as many ruthenates and molybdates are.", "The remaining notes are on the crystal's structure and ground state.", "Against the structure on which the magnetic orders were first compared, the lowest one's relaxation strains the crystal by up to 2.5% and shifts atoms by up to 0.09 Å."]}, "run_times": {"this_property": ["HSE06 single point with band energies, 2 runs (22 atoms, 36 k-points, bands at 7 k-points, spin-polarised): 29 to 41 s each on 16 vCPUs (Intel Xeon)."]}}